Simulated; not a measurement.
{"series": "Scattering at one chosen face of each conductor, with one adsorbed Si in the cell", "what_changes": "the conductor, and with it the face", "about": "These values are gathered from the members' own records, and the series may have further members that aren't given here. A pair of members is compared in the methods that have both. The methods disagree on it if two put it in opposite orders, each by more than any stated margin, and it's otherwise too close to tell if one is within that margin. Signs are counted likewise. A percentage is null where the mean size is within the margin. Agreement between methods doesn't show that they're right.", "quantities": [{"quantity": "the defect's cross-section, in Å²", "methods_and_checks": ["Plane-wave PAW DFT in the DFT code gave the probabilities with which the face reflects each Bloch state at the Fermi level of a half-infinite crystal into each other one. Boltzmann's equation then gave what that costs a current along the face, with the crystal's own band velocities and one mean free path for all states. Nothing is fitted. Structures were relaxed in r²SCAN (with rVV10 under a sheet), in cells about 1 nm wide, but for steps and ordered layers. A learned potential first relaxed any defects and roughness, and annealed or melted any cover that was laid at random, which may have ordered. All methods share those structures. Faces and their endings were chosen by their geometry, and not by their energies. drift_lost is 0 for a face that keeps every electron's velocity along it, and 1 for a diffuse one, and it passes 1 where electrons are turned back. One minus it is the specularity that gives a thick film the same resistivity under Fuchs' boundary condition on this crystal's own Fermi surface. That isn't the one that the free-electron formula would fit, nor the share that keeps its wavevector. The added resistivity times the thickness is for one such face on a film that is much thicker than the mean free path, and doesn't depend on that path. Both are means over the current's directions in the face, unless one is named. A point defect's cross-section is the rise in drift_lost over the flat bare face's, times the area for each defect. The atoms are frozen. Left out are roughness on scales beyond the cell, any conduction by surface states or by a covering layer itself, collisions while an electron lingers at the face, and a thin film's own quantised bands. This method missed its lab check. The main method differed from 14 measured rises in resistivity of thin single-crystal films, of 6 elemental metals, by a factor of 1.8 on average (all too low), with a guessed roughness or cover and the other face diffuse. In the one magnet it was over fourfold too low. It differed from 12 measured effects of covering or roughening a face by a factor of 2.0 on average, and on differences between one metal's covers did hardly better than predicting none. Nearly all of those measurements are from one laboratory. No compound has a firm check. Earlier calculations of scattering at faces missed too. For adsorbates in eight small cells, a cutoff of 570 eV, a thicker slab and a denser self-consistent mesh each moved drift_lost by at most 1.5%, four times the summed k-points by at most 3% (but one bare face's by 7%), and a deeper and finer relaxation by at most 6%. Cells 1.5 times as wide moved it by at most 3% for four rough faces and by +13% for an oxidised one, and raised four lone adsorbates' cross-sections by 0 to 23%. A smearing of 0.2 eV can itself change a face's reflections. Quantum wave packets, in tight-binding models fitted to DFT, were run on wide unrelaxed films 4 to 10 nm thick, with a lifetime of 15 fs. Their rise over the bulk's resistivity was the following multiple of this model's for the same finite film: 1.07 to 1.4 for rough Cu(111) and Cu(100), 1.4 to 1.6 for rough Rh(111), 1.6 to 2.4 for rough Mo(100), 0.8 to 0.9 for flat Cu(111), 1.2 to 1.3 for flat Rh(111), and 1.6 to 1.9 for flat Mo(100). On flat Cu(100) they gave a rise of 2 to 4%, where this model gives under 0.5%."], "members": [{"member": "Cu(111)", "note": "It has one in each 89 Å².", "r²SCAN": 28.9, "PBEsol": 28.3, "LAK": 28.5}, {"member": "Al(111)", "note": "It has one in each 111 Å².", "r²SCAN": 16.0, "PBEsol": 14.5, "LAK": 16.7}, {"member": "Co(0001)"}, {"member": "CoAl(110)"}, {"member": "CoSi2(111), ending in Si that lies 0.77 Å above the next layer, of Co", "note": "It has one in each 147 Å².", "r²SCAN": 23.4, "PBEsol": 23.8, "LAK": 23.3}, {"member": "CuAl2(110), ending in Al that lies 1.35 Å above the next layer, of Al (cut 1)", "note": "It has one in each 163 Å².", "r²SCAN": 30.7, "PBEsol": 28.8, "LAK": 30.6}, {"member": "Ir(111)", "note": "It has one in each 102 Å².", "r²SCAN": 18.2, "PBEsol": 16.5, "LAK": 20.3, "PBEsol+SOC": 17.4}, {"member": "IrAl(110)", "note": "It has one in each 101 Å². Its own record has a doubt."}, {"member": "Mo(110)", "note": "It has one in each 112 Å².", "r²SCAN": 27.4, "PBEsol": 28.3, "LAK": 29.0}, {"member": "NiAl(110)", "note": "It has one in each 93 Å².", "r²SCAN": 32.4, "PBEsol": 31.8, "LAK": 32.3}, {"member": "NiSi(010)", "note": "It has one in each 114 Å².", "r²SCAN": 49.8, "PBEsol": 49.4, "LAK": 49.1}, {"member": "NiSi2(111), ending in Si that lies 0.78 Å above the next layer, of Ni", "note": "It has one in each 151 Å².", "r²SCAN": 25.2, "PBEsol": 25.1, "LAK": 24.6}, {"member": "Rh(111)", "note": "It has one in each 100 Å².", "r²SCAN": 12.0, "PBEsol": 11.8, "LAK": 12.7}, {"member": "RhAl(110)", "note": "It has one in each 100 Å². Its own record has a doubt."}, {"member": "Ru(0001)", "note": "It has one in each 101 Å².", "r²SCAN": 33.8, "PBEsol": 34.0, "LAK": 33.7}, {"member": "RuAl(110)", "note": "It has one in each 101 Å².", "r²SCAN": 13.8, "PBEsol": 14.3, "LAK": 13.9}, {"member": "TiSi2(001)", "note": "It has one in each 157 Å². In this cell the flat bare face is reconstructed, with its outermost atoms 0.16 Å rms off the crystal's period. It may differ in another cell or when warm.", "r²SCAN": 29.3, "PBEsol": 28.1, "LAK": 30.1}, {"member": "W(110)", "note": "It has one in each 114 Å².", "r²SCAN": 29.6, "PBEsol": 27.8, "LAK": 32.4, "PBEsol+SOC": 32.2}]}, {"quantity": "the rise in resistivity times thickness for one defect on each nm², in µΩ cm nm", "methods_and_checks": ["Plane-wave PAW DFT in the DFT code gave the probabilities with which the face reflects each Bloch state at the Fermi level of a half-infinite crystal into each other one. Boltzmann's equation then gave what that costs a current along the face, with the crystal's own band velocities and one mean free path for all states. Nothing is fitted. Structures were relaxed in r²SCAN (with rVV10 under a sheet), in cells about 1 nm wide, but for steps and ordered layers. A learned potential first relaxed any defects and roughness, and annealed or melted any cover that was laid at random, which may have ordered. All methods share those structures. Faces and their endings were chosen by their geometry, and not by their energies. drift_lost is 0 for a face that keeps every electron's velocity along it, and 1 for a diffuse one, and it passes 1 where electrons are turned back. One minus it is the specularity that gives a thick film the same resistivity under Fuchs' boundary condition on this crystal's own Fermi surface. That isn't the one that the free-electron formula would fit, nor the share that keeps its wavevector. The added resistivity times the thickness is for one such face on a film that is much thicker than the mean free path, and doesn't depend on that path. Both are means over the current's directions in the face, unless one is named. A point defect's cross-section is the rise in drift_lost over the flat bare face's, times the area for each defect. The atoms are frozen. Left out are roughness on scales beyond the cell, any conduction by surface states or by a covering layer itself, collisions while an electron lingers at the face, and a thin film's own quantised bands. This method missed its lab check. The main method differed from 14 measured rises in resistivity of thin single-crystal films, of 6 elemental metals, by a factor of 1.8 on average (all too low), with a guessed roughness or cover and the other face diffuse. In the one magnet it was over fourfold too low. It differed from 12 measured effects of covering or roughening a face by a factor of 2.0 on average, and on differences between one metal's covers did hardly better than predicting none. Nearly all of those measurements are from one laboratory. No compound has a firm check. Earlier calculations of scattering at faces missed too. For adsorbates in eight small cells, a cutoff of 570 eV, a thicker slab and a denser self-consistent mesh each moved drift_lost by at most 1.5%, four times the summed k-points by at most 3% (but one bare face's by 7%), and a deeper and finer relaxation by at most 6%. Cells 1.5 times as wide moved it by at most 3% for four rough faces and by +13% for an oxidised one, and raised four lone adsorbates' cross-sections by 0 to 23%. A smearing of 0.2 eV can itself change a face's reflections. Quantum wave packets, in tight-binding models fitted to DFT, were run on wide unrelaxed films 4 to 10 nm thick, with a lifetime of 15 fs. Their rise over the bulk's resistivity was the following multiple of this model's for the same finite film: 1.07 to 1.4 for rough Cu(111) and Cu(100), 1.4 to 1.6 for rough Rh(111), 1.6 to 2.4 for rough Mo(100), 0.8 to 0.9 for flat Cu(111), 1.2 to 1.3 for flat Rh(111), and 1.6 to 1.9 for flat Mo(100). On flat Cu(100) they gave a rise of 2 to 4%, where this model gives under 0.5%."], "members": [{"member": "Cu(111)", "note": "It has one in each 89 Å².", "r²SCAN": 3.37, "PBEsol": 3.27, "LAK": 3.35}, {"member": "Al(111)", "note": "It has one in each 111 Å².", "r²SCAN": 1.51, "PBEsol": 1.29, "LAK": 1.62}, {"member": "Co(0001)"}, {"member": "CoAl(110)"}, {"member": "CoSi2(111), ending in Si that lies 0.77 Å above the next layer, of Co", "note": "It has one in each 147 Å².", "r²SCAN": 4.41, "PBEsol": 4.43, "LAK": 4.43}, {"member": "CuAl2(110), ending in Al that lies 1.35 Å above the next layer, of Al (cut 1)", "note": "It has one in each 163 Å².", "r²SCAN": 4.02, "PBEsol": 3.59, "LAK": 4.11}, {"member": "Ir(111)", "note": "It has one in each 102 Å².", "r²SCAN": 1.07, "PBEsol": 0.97, "LAK": 1.2, "PBEsol+SOC": 1.08}, {"member": "IrAl(110)", "note": "It has one in each 101 Å². Its own record has a doubt."}, {"member": "Mo(110)", "note": "It has one in each 112 Å².", "r²SCAN": 2.89, "LAK": 3.15}, {"member": "NiAl(110)", "note": "It has one in each 93 Å².", "r²SCAN": 4.49, "PBEsol": 4.37, "LAK": 4.49}, {"member": "NiSi(010)", "note": "It has one in each 114 Å².", "r²SCAN": 10.81, "PBEsol": 10.73, "LAK": 10.68}, {"member": "NiSi2(111), ending in Si that lies 0.78 Å above the next layer, of Ni", "note": "It has one in each 151 Å².", "r²SCAN": 7.63, "PBEsol": 7.11, "LAK": 7.72}, {"member": "Rh(111)", "note": "It has one in each 100 Å².", "r²SCAN": 0.62, "PBEsol": 0.61, "LAK": 0.66}, {"member": "RhAl(110)", "note": "It has one in each 100 Å². Its own record has a doubt."}, {"member": "Ru(0001)", "note": "It has one in each 101 Å².", "r²SCAN": 2.42, "PBEsol": 2.44, "LAK": 2.42}, {"member": "RuAl(110)", "note": "It has one in each 101 Å².", "r²SCAN": 1.5, "PBEsol": 1.55, "LAK": 1.53}, {"member": "TiSi2(001)", "note": "It has one in each 157 Å². In this cell the flat bare face is reconstructed, with its outermost atoms 0.16 Å rms off the crystal's period. It may differ in another cell or when warm.", "r²SCAN": 4.81, "PBEsol": 4.64, "LAK": 4.92}, {"member": "W(110)", "note": "It has one in each 114 Å².", "r²SCAN": 4.3, "PBEsol": 3.74, "LAK": 5.29, "PBEsol+SOC": 5.08}]}]}